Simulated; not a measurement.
{"material": "amorphous Ti₀.₈Al₀.₂O₁.₉ on 3C-SiC", "family": "amorphous insulators on silicon, germanium and other cubic channels", "design": {"channel": "3C-SiC", "host": "Ti", "guest": "Al", "share": 0.2, "nitrogen": 0}, "what": "one periodic stack of amorphous Ti₀.₈Al₀.₂O₁.₉ and 3C-SiC(001), with two interfaces", "formula": "Al6Ti24C60O77Si70", "method": "A stack is periodic, with two abrupt interfaces on 3C-SiC(001), and has no native oxide, interlayer, hydrogen or fixed charge. Both of the channel's faces end in Si. The insulator has just enough extra anions to take the electrons of the faces' cut bonds. The insulator was melted and quenched between the faces by the learned potential PET-MAD, with every mass set to 25 u, under restraints that keep the channel whole, its back bonds free of anions, the anions apart and the film unpolarised. Then r²SCAN relaxed it for up to about eight steps at one k-point, with the channel's inner planes held, and lined up the two sides by the potentials at their atoms. The insulator's edges are medians over 6 cells of the glass alone, which PET-MAD quenched and r²SCAN relaxed. They are from PBE0 with 1/ε∞ of exact exchange, in one snapshot of PET-MAD's zero-point and 300 K vibrations. The channel's edges are HSE06's at r²SCAN's lattice, with the valence edge raised as spin–orbit coupling raises r²SCAN's. The code is our DFT code, but for the channel's lattice and spin–orbit shift and the glass's ε∞, which are VASP's.", "check_against_measurements": {"summary": "This method failed its check, against internal photoemission from one group on 12 channels and photoemission from seven groups on silicon. Between channels, a change in the insulator's conduction edge over the channel's valence edge was 0.68 eV off (root mean square), where 0.5 was allowed and predicting no change gives 0.70. A change of insulator was 0.69 eV off for electrons, against 0.64, and 0.87 for holes, against 0.92. Without silica, both were about twice as far off as predicting no change. Against internal photoemission, the conduction edges of insulators other than silica lay 0.5 eV too low on silicon, on average, and 0.5 eV too high on germanium. Barriers for holes were 0.7 eV too high on average, and Al₂O₃'s and HfO₂'s on silicon 0.9 to 2.3 eV too high. Nine of the alloy channels weren't compared, SiGe among them. The channel's gap, which the barrier for electrons subtracts, is unchecked, as are the density, the permittivity and the bonds.", "properties": {}}, "caveats": ["The potential feels no long-range field, and it sets where the ions near the interface end up, and so the interface's dipole. Melting eight pairs again in r²SCAN moved their mean barriers by up to 0.7 eV, and the standard errors leave that out.", "A stack has a gap if r²SCAN gives it over 0.3 eV at its one k-point. The others are averaged in, and the mean is unsound if they are the majority.", "By our own rule, a cell is partly crystallised if its cations' strongest Bragg peak is over half a perfect crystal's. Glassy ones have 0.15 to 0.4 of it, and some lie between.", "The hybrid's gaps of these glasses can miss those of real films by about 2 eV either way. Silica's is 9.9 eV against a measured 8.9 (Afanas'ev and Stesmans, 2000)."], "this_stack": {"electron_barrier_ev": 0.777, "hole_barrier_ev": 1.722, "r2scan_gap_at_one_k_point_ev": 1.967}, "mean_of_all_stacks": {"electron_barrier_ev": 0.821, "hole_barrier_ev": 1.677, "percent_with_a_gap": 100.0}, "partly_crystallised": false, "strongest_bragg_peak_of_the_cations": 0.336, "mean_atom_of_the_channel_faces": {"bonds_to_insulator_anions": 2.0, "bonds_to_insulator_cations": 0.0, "bonds_along_the_face": 0.0, "share_with_under_four_bonds": 0.0}, "largest_force_left_ev_angstrom": 0.098, "quench_ps": 14.1, "structure_from_learned_potential": {"lattice_angstrom": [[8.708, 4.354, 0.0], [-4.354, 8.708, 0.0], [0.0, 0.0, 30.846]], "sites_fractional": [["Si", 0.9636, 0.9938, 0.4254], ["Si", 0.3306, 0.1092, 0.4282], ["Si", 0.1823, 0.3936, 0.4201], ["Si", 0.4629, 0.499, 0.4279], ["Si", 0.3966, 0.7991, 0.4226], ["Si", 0.6818, 0.8935, 0.4202], ["Si", 0.6143, 0.2055, 0.4199], ["Si", 0.8986, 0.2997, 0.4211], ["Si", 0.8254, 0.6, 0.4272], ["Si", 0.1092, 0.7044, 0.4216], ["C", 0.249, 0.243, 0.3895], ["C", 0.3496, 0.9546, 0.3902], ["C", 0.4436, 0.6476, 0.3885], ["C", 0.5487, 0.3593, 0.3903], ["C", 0.6483, 0.0495, 0.3858], ["C", 0.7474, 0.7414, 0.3897], ["C", 0.853, 0.4523, 0.3879], ["C", 0.9459, 0.1464, 0.3879], ["C", 0.047, 0.8558, 0.3898], ["C", 0.1476, 0.5503, 0.3866], ["Si", 0.0994, 0.1946, 0.3536], ["Si", 0.1983, 0.905, 0.3543], ["Si", 0.2981, 0.5993, 0.3521], ["Si", 0.3995, 0.3006, 0.3536], ["Si", 0.4976, 0.0005, 0.3524], ["Si", 0.598, 0.6945, 0.3539], ["Si", 0.6992, 0.4053, 0.3539], ["Si", 0.7987, 0.099, 0.3517], ["Si", 0.8977, 0.7987, 0.3535], ["Si", 0.999, 0.5005, 0.3519], ["C", 0.15, 0.05, 0.3176], ["C", 0.45, 0.15, 0.3176], ["C", 0.35, 0.45, 0.3176], ["C", 0.65, 0.55, 0.3176], ["C", 0.55, 0.85, 0.3176], ["C", 0.85, 0.95, 0.3176], ["C", 0.75, 0.25, 0.3176], ["C", 0.05, 0.35, 0.3176], ["C", 0.95, 0.65, 0.3176], ["C", 0.25, 0.75, 0.3176], ["Si", 0.0, 0.0, 0.2823], ["Si", 0.3, 0.1, 0.2823], ["Si", 0.2, 0.4, 0.2823], ["Si", 0.5, 0.5, 0.2823], ["Si", 0.4, 0.8, 0.2823], ["Si", 0.7, 0.9, 0.2823], ["Si", 0.6, 0.2, 0.2823], ["Si", 0.9, 0.3, 0.2823], ["Si", 0.8, 0.6, 0.2823], ["Si", 0.1, 0.7, 0.2823], ["C", 0.25, 0.25, 0.247], ["C", 0.35, 0.95, 0.247], ["C", 0.45, 0.65, 0.247], ["C", 0.55, 0.35, 0.247], ["C", 0.65, 0.05, 0.247], ["C", 0.75, 0.75, 0.247], ["C", 0.85, 0.45, 0.247], ["C", 0.95, 0.15, 0.247], ["C", 0.05, 0.85, 0.247], ["C", 0.15, 0.55, 0.247], ["Si", 0.1, 0.2, 0.2117], ["Si", 0.2, 0.9, 0.2117], ["Si", 0.3, 0.6, 0.2117], ["Si", 0.4, 0.3, 0.2117], ["Si", 0.5, 1.0, 0.2117], ["Si", 0.6, 0.7, 0.2117], ["Si", 0.7, 0.4, 0.2117], ["Si", 0.8, 0.1, 0.2117], ["Si", 0.9, 0.8, 0.2117], ["Si", 1.0, 0.5, 0.2117], ["C", 0.15, 0.05, 0.1764], ["C", 0.45, 0.15, 0.1764], ["C", 0.35, 0.45, 0.1764], ["C", 0.65, 0.55, 0.1764], ["C", 0.55, 0.85, 0.1764], ["C", 0.85, 0.95, 0.1764], ["C", 0.75, 0.25, 0.1764], ["C", 0.05, 0.35, 0.1764], ["C", 0.95, 0.65, 0.1764], ["C", 0.25, 0.75, 0.1764], ["Si", 0.0, 0.0, 0.1412], ["Si", 0.3, 0.1, 0.1412], ["Si", 0.2, 0.4, 0.1412], ["Si", 0.5, 0.5, 0.1412], ["Si", 0.4, 0.8, 0.1412], ["Si", 0.7, 0.9, 0.1412], ["Si", 0.6, 0.2, 0.1412], ["Si", 0.9, 0.3, 0.1412], ["Si", 0.8, 0.6, 0.1412], ["Si", 0.1, 0.7, 0.1412], ["C", 0.25, 0.25, 0.1059], ["C", 0.35, 0.95, 0.1059], ["C", 0.45, 0.65, 0.1059], ["C", 0.55, 0.35, 0.1059], ["C", 0.65, 0.05, 0.1059], ["C", 0.75, 0.75, 0.1059], ["C", 0.85, 0.45, 0.1059], ["C", 0.95, 0.15, 0.1059], ["C", 0.05, 0.85, 0.1059], ["C", 0.15, 0.55, 0.1059], ["Si", 0.0998, 0.1989, 0.0717], ["Si", 0.1953, 0.8982, 0.0688], ["Si", 0.2963, 0.6015, 0.0703], ["Si", 0.3998, 0.3013, 0.0719], ["Si", 0.5026, 0.0031, 0.0696], ["Si", 0.6005, 0.7034, 0.0712], ["Si", 0.6972, 0.401, 0.0716], ["Si", 0.7954, 0.1006, 0.0698], ["Si", 0.9037, 0.7995, 0.0698], ["Si", 0.0023, 0.4986, 0.0718], ["C", 0.1465, 0.0518, 0.0348], ["C", 0.4484, 0.155, 0.0358], ["C", 0.35, 0.4505, 0.0372], ["C", 0.6486, 0.553, 0.0374], ["C", 0.5541, 0.8533, 0.0327], ["C", 0.8501, 0.9512, 0.0341], ["C", 0.7408, 0.2528, 0.0343], ["C", 0.0502, 0.3483, 0.0374], ["C", 0.9548, 0.644, 0.0352], ["C", 0.2411, 0.7473, 0.0313], ["Si", 0.9904, 0.0299, 0.9995], ["Si", 0.3006, 0.0976, 0.0017], ["Si", 0.2057, 0.3837, 0.0034], ["Si", 0.4945, 0.5165, 0.0033], ["Si", 0.3967, 0.8033, 0.0008], ["Si", 0.7153, 0.876, 0.9976], ["Si", 0.5806, 0.2315, 0.9984], ["Si", 0.8954, 0.3097, 0.0037], ["Si", 0.8031, 0.5869, 0.0043], ["Si", 0.0961, 0.6623, 0.9926], ["O", 0.8767, 0.2507, 0.7189], ["O", 0.0218, 0.6955, 0.9457], ["O", 0.0517, 0.0508, 0.7559], ["O", 0.41, 0.0812, 0.7862], ["Ti", 0.3327, 0.2212, 0.6686], ["Al", 0.5411, 0.4362, 0.6853], ["O", 0.3149, 0.7829, 0.8139], ["Ti", 0.4696, 0.3328, 0.5834], ["Ti", 0.3858, 0.943, 0.8308], ["O", 0.1571, 0.2724, 0.6659], ["O", 0.5941, 0.9122, 0.8177], ["Ti", 0.2206, 0.4628, 0.5535], ["O", 0.3999, 0.3413, 0.7166], ["O", 0.5671, 0.14, 0.9556], ["O", 0.4956, 0.082, 0.6711], ["O", 0.7564, 0.2483, 0.4457], ["O", 0.4323, 0.5995, 0.7538], ["O", 0.9306, 0.7179, 0.601], ["O", 0.7518, 0.5375, 0.4686], ["O", 0.5044, 0.5657, 0.4737], ["Ti", 0.8932, 0.7097, 0.7382], ["O", 0.5425, 0.3819, 0.9763], ["O", 0.733, 0.9436, 0.9491], ["Ti", 0.5027, 0.0118, 0.6067], ["O", 0.6055, 0.2026, 0.5904], ["O", 0.9096, 0.8004, 0.7959], ["O", 0.4122, 0.8424, 0.6207], ["O", 0.7628, 0.7238, 0.9765], ["O", 0.7873, 0.6933, 0.5338], ["O", 0.2526, 0.2422, 0.9767], ["O", 0.3611, 0.5284, 0.5882], ["Al", 0.7803, 0.8181, 0.5792], ["O", 0.8847, 0.5392, 0.761], ["O", 0.5411, 0.849, 0.4472], ["Al", 0.2221, 0.1167, 0.7731], ["O", 0.2764, 0.0754, 0.7166], ["O", 0.8531, 0.0674, 0.8058], ["O", 0.0415, 0.3473, 0.4472], ["O", 0.4315, 0.0119, 0.549], ["O", 0.1172, 0.1011, 0.5562], ["Ti", 0.5946, 0.4401, 0.7959], ["O", 0.1852, 0.2877, 0.7774], ["Ti", 0.7227, 0.7696, 0.8253], ["O", 0.6598, 0.0691, 0.7502], ["O", 0.3438, 0.3105, 0.5347], ["O", 0.84, 0.2284, 0.5299], ["O", 0.4815, 0.1602, 0.4477], ["O", 0.7233, 0.4311, 0.6597], ["O", 0.6149, 0.432, 0.5559], ["O", 0.3303, 0.1683, 0.6077], ["O", 0.6642, 0.9423, 0.6002], ["O", 0.8483, 0.4488, 0.9769], ["Ti", 0.8276, 0.4305, 0.715], ["O", 0.9411, 0.1754, 0.9765], ["O", 0.4491, 0.6583, 0.9762], ["Ti", 0.0041, 0.9581, 0.8194], ["O", 0.0257, 0.0459, 0.4704], ["O", 0.1909, 0.018, 0.8227], ["Ti", 0.2774, 0.7118, 0.7604], ["O", 0.6808, 0.6911, 0.6175], ["Ti", 0.2974, 0.1197, 0.5335], ["Ti", 0.097, 0.9592, 0.7004], ["O", 0.1378, 0.7907, 0.7229], ["Al", 0.6687, 0.1013, 0.8118], ["O", 0.4572, 0.3559, 0.6421], ["Al", 0.9406, 0.6143, 0.5523], ["Ti", 0.5937, 0.0224, 0.911], ["O", 0.8783, 0.939, 0.5487], ["O", 0.2516, 0.7522, 0.4476], ["Ti", 0.954, 0.0757, 0.5246], ["O", 0.9021, 0.2055, 0.6146], ["O", 0.7112, 0.7375, 0.7358], ["Ti", 0.7777, 0.2931, 0.5794], ["O", 0.9001, 0.9331, 0.7061], ["O", 0.3494, 0.9511, 0.977], ["O", 0.0995, 0.5824, 0.5306], ["O", 0.867, 0.4715, 0.583], ["O", 0.6744, 0.2849, 0.8066], ["O", 0.4297, 0.9592, 0.8874], ["O", 0.0165, 0.9386, 0.9582], ["Ti", 0.4807, 0.681, 0.6072], ["O", 0.1033, 0.0124, 0.6454], ["Ti", 0.4791, 0.0266, 0.7274], ["Ti", 0.631, 0.5835, 0.5176], ["O", 0.6439, 0.4461, 0.7346], ["Ti", 0.8543, 0.0812, 0.7409], ["Ti", 0.8229, 0.5829, 0.6316], ["O", 0.993, 0.9106, 0.8745], ["Ti", 0.0873, 0.1863, 0.6165], ["O", 0.6671, 0.1127, 0.8701], ["O", 0.3162, 0.436, 0.4478], ["O", 0.1214, 0.3603, 0.5861], ["O", 0.9116, 0.5957, 0.6853], ["O", 0.4423, 0.8467, 0.7274], ["O", 0.8163, 0.9401, 0.4472], ["Al", 0.5426, 0.6976, 0.7196], ["O", 0.4214, 0.3993, 0.8113], ["O", 0.9717, 0.6597, 0.448], ["O", 0.5264, 0.7028, 0.5498], ["O", 0.2676, 0.084, 0.476], ["Ti", 0.3034, 0.417, 0.7663], ["O", 0.6534, 0.6025, 0.8218], ["O", 0.1644, 0.5171, 0.975], ["Ti", 0.911, 0.8294, 0.9216], ["O", 0.7652, 0.7816, 0.881], ["O", 0.1793, 0.5647, 0.7701], ["O", 0.5031, 0.6108, 0.6715]]}, "structure_after_r2scan": {"lattice_angstrom": [[8.708, 4.354, 0.0], [-4.354, 8.708, 0.0], [0.0, 0.0, 30.846]], "sites_fractional": [["Si", 0.9685, 0.9924, 0.424], ["Si", 0.3343, 0.106, 0.4277], ["Si", 0.1843, 0.3939, 0.4202], ["Si", 0.4671, 0.4961, 0.4302], ["Si", 0.3995, 0.7997, 0.4221], ["Si", 0.6866, 0.8948, 0.4201], ["Si", 0.6168, 0.206, 0.4195], ["Si", 0.9003, 0.2998, 0.4207], ["Si", 0.8301, 0.6027, 0.4239], ["Si", 0.1118, 0.7042, 0.4208], ["C", 0.2503, 0.242, 0.3901], ["C", 0.3521, 0.9539, 0.3896], ["C", 0.4474, 0.6454, 0.39], ["C", 0.5502, 0.3595, 0.3905], ["C", 0.6503, 0.0497, 0.3859], ["C", 0.7504, 0.7437, 0.3888], ["C", 0.8555, 0.4517, 0.3869], ["C", 0.9473, 0.1463, 0.3878], ["C", 0.0492, 0.8545, 0.3888], ["C", 0.15, 0.5495, 0.3864], ["Si", 0.1005, 0.1948, 0.3537], ["Si", 0.2, 0.9046, 0.3539], ["Si", 0.3007, 0.5987, 0.3527], ["Si", 0.4007, 0.3008, 0.354], ["Si", 0.4995, 0.0009, 0.3523], ["Si", 0.5994, 0.6946, 0.3541], ["Si", 0.7, 0.4053, 0.3538], ["Si", 0.7999, 0.0991, 0.3517], ["Si", 0.8995, 0.7995, 0.3529], ["Si", 0.0012, 0.5005, 0.3516], ["C", 0.15, 0.05, 0.3176], ["C", 0.45, 0.15, 0.3176], ["C", 0.35, 0.45, 0.3176], ["C", 0.65, 0.55, 0.3176], ["C", 0.55, 0.85, 0.3176], ["C", 0.85, 0.95, 0.3176], ["C", 0.75, 0.25, 0.3176], ["C", 0.05, 0.35, 0.3176], ["C", 0.95, 0.65, 0.3176], ["C", 0.25, 0.75, 0.3176], ["Si", 0.0, 0.0, 0.2823], ["Si", 0.3, 0.1, 0.2823], ["Si", 0.2, 0.4, 0.2823], ["Si", 0.5, 0.5, 0.2823], ["Si", 0.4, 0.8, 0.2823], ["Si", 0.7, 0.9, 0.2823], ["Si", 0.6, 0.2, 0.2823], ["Si", 0.9, 0.3, 0.2823], ["Si", 0.8, 0.6, 0.2823], ["Si", 0.1, 0.7, 0.2823], ["C", 0.25, 0.25, 0.247], ["C", 0.35, 0.95, 0.247], ["C", 0.45, 0.65, 0.247], ["C", 0.55, 0.35, 0.247], ["C", 0.65, 0.05, 0.247], ["C", 0.75, 0.75, 0.247], ["C", 0.85, 0.45, 0.247], ["C", 0.95, 0.15, 0.247], ["C", 0.05, 0.85, 0.247], ["C", 0.15, 0.55, 0.247], ["Si", 0.1, 0.2, 0.2117], ["Si", 0.2, 0.9, 0.2117], ["Si", 0.3, 0.6, 0.2117], ["Si", 0.4, 0.3, 0.2117], ["Si", 0.5, 1.0, 0.2117], ["Si", 0.6, 0.7, 0.2117], ["Si", 0.7, 0.4, 0.2117], ["Si", 0.8, 0.1, 0.2117], ["Si", 0.9, 0.8, 0.2117], ["Si", 1.0, 0.5, 0.2117], ["C", 0.15, 0.05, 0.1764], ["C", 0.45, 0.15, 0.1764], ["C", 0.35, 0.45, 0.1764], ["C", 0.65, 0.55, 0.1764], ["C", 0.55, 0.85, 0.1764], ["C", 0.85, 0.95, 0.1764], ["C", 0.75, 0.25, 0.1764], ["C", 0.05, 0.35, 0.1764], ["C", 0.95, 0.65, 0.1764], ["C", 0.25, 0.75, 0.1764], ["Si", 0.0, 0.0, 0.1412], ["Si", 0.3, 0.1, 0.1412], ["Si", 0.2, 0.4, 0.1412], ["Si", 0.5, 0.5, 0.1412], ["Si", 0.4, 0.8, 0.1412], ["Si", 0.7, 0.9, 0.1412], ["Si", 0.6, 0.2, 0.1412], ["Si", 0.9, 0.3, 0.1412], ["Si", 0.8, 0.6, 0.1412], ["Si", 0.1, 0.7, 0.1412], ["C", 0.25, 0.25, 0.1059], ["C", 0.35, 0.95, 0.1059], ["C", 0.45, 0.65, 0.1059], ["C", 0.55, 0.35, 0.1059], ["C", 0.65, 0.05, 0.1059], ["C", 0.75, 0.75, 0.1059], ["C", 0.85, 0.45, 0.1059], ["C", 0.95, 0.15, 0.1059], ["C", 0.05, 0.85, 0.1059], ["C", 0.15, 0.55, 0.1059], ["Si", 0.0999, 0.1991, 0.0717], ["Si", 0.1961, 0.8984, 0.069], ["Si", 0.297, 0.6007, 0.0703], ["Si", 0.4004, 0.3008, 0.0717], ["Si", 0.5033, 0.0028, 0.0693], ["Si", 0.6012, 0.7032, 0.0708], ["Si", 0.6971, 0.4008, 0.0716], ["Si", 0.796, 0.1002, 0.0696], ["Si", 0.9039, 0.7991, 0.0697], ["Si", 0.0026, 0.4983, 0.0718], ["C", 0.1477, 0.052, 0.0351], ["C", 0.4498, 0.1546, 0.0352], ["C", 0.3503, 0.4499, 0.0373], ["C", 0.6487, 0.5521, 0.0374], ["C", 0.5561, 0.8535, 0.032], ["C", 0.8517, 0.9506, 0.0332], ["C", 0.7417, 0.2531, 0.0347], ["C", 0.0505, 0.3482, 0.0375], ["C", 0.9556, 0.6439, 0.0354], ["C", 0.2426, 0.7475, 0.0316], ["Si", 0.9933, 0.0313, 0.9996], ["Si", 0.3009, 0.0976, 0.0017], ["Si", 0.2061, 0.3831, 0.0037], ["Si", 0.4947, 0.5154, 0.0033], ["Si", 0.3979, 0.8032, 0.0006], ["Si", 0.7187, 0.8741, 0.9965], ["Si", 0.5836, 0.2321, 0.9986], ["Si", 0.8958, 0.3097, 0.004], ["Si", 0.8037, 0.5857, 0.0046], ["Si", 0.101, 0.6615, 0.9946], ["O", 0.9314, 0.2365, 0.7168], ["O", 0.0343, 0.7011, 0.9471], ["O", 0.104, 0.0417, 0.7532], ["O", 0.4633, 0.066, 0.7843], ["Ti", 0.3875, 0.2076, 0.6666], ["Al", 0.5987, 0.4206, 0.6829], ["O", 0.372, 0.7628, 0.8115], ["Ti", 0.5211, 0.3168, 0.5811], ["Ti", 0.4409, 0.9245, 0.828], ["O", 0.2128, 0.2631, 0.6635], ["O", 0.645, 0.8965, 0.815], ["Ti", 0.275, 0.4507, 0.5477], ["O", 0.4594, 0.3253, 0.7151], ["O", 0.5831, 0.1421, 0.955], ["O", 0.5473, 0.066, 0.6688], ["O", 0.7579, 0.25, 0.4456], ["O", 0.4902, 0.5851, 0.7518], ["O", 0.9798, 0.7005, 0.5968], ["O", 0.7502, 0.539, 0.4637], ["O", 0.5092, 0.5446, 0.479], ["Ti", 0.9522, 0.6936, 0.7368], ["O", 0.5417, 0.381, 0.9762], ["O", 0.7443, 0.9368, 0.9467], ["Ti", 0.5536, 0.9948, 0.6043], ["O", 0.6567, 0.1868, 0.5885], ["O", 0.9667, 0.7819, 0.795], ["O", 0.463, 0.8283, 0.621], ["O", 0.7639, 0.7211, 0.9765], ["O", 0.8289, 0.6662, 0.5317], ["O", 0.2527, 0.2422, 0.9769], ["O", 0.4106, 0.5149, 0.5847], ["Al", 0.8244, 0.7966, 0.5752], ["O", 0.9431, 0.5233, 0.759], ["O", 0.5455, 0.8475, 0.4466], ["Al", 0.2757, 0.101, 0.7714], ["O", 0.3298, 0.0608, 0.7152], ["O", 0.9021, 0.0475, 0.8036], ["O", 0.043, 0.3471, 0.4466], ["O", 0.4794, 0.9949, 0.5471], ["O", 0.1668, 0.0809, 0.5559], ["Ti", 0.6535, 0.4245, 0.7938], ["O", 0.2426, 0.2729, 0.7763], ["Ti", 0.777, 0.7557, 0.8225], ["O", 0.7113, 0.0549, 0.7478], ["O", 0.3988, 0.2915, 0.5323], ["O", 0.8856, 0.2125, 0.5276], ["O", 0.4841, 0.1613, 0.4473], ["O", 0.7791, 0.4142, 0.6574], ["O", 0.6638, 0.4189, 0.5549], ["O", 0.3824, 0.1544, 0.6064], ["O", 0.7147, 0.9237, 0.5984], ["O", 0.8497, 0.4484, 0.9772], ["Ti", 0.8838, 0.4158, 0.7128], ["O", 0.9401, 0.1755, 0.9769], ["O", 0.4486, 0.6572, 0.9765], ["Ti", 0.0566, 0.9418, 0.8188], ["O", 0.045, 0.0373, 0.4677], ["O", 0.2437, 0.9963, 0.8192], ["Ti", 0.3347, 0.6971, 0.7576], ["O", 0.7317, 0.6728, 0.6153], ["Ti", 0.3442, 0.1036, 0.5315], ["Ti", 0.1495, 0.9472, 0.6988], ["O", 0.1891, 0.7773, 0.7222], ["Al", 0.7193, 0.0865, 0.8099], ["O", 0.5103, 0.3424, 0.6401], ["Al", 0.987, 0.5939, 0.5486], ["Ti", 0.6174, 0.0286, 0.9104], ["O", 0.9209, 0.919, 0.5447], ["O", 0.2539, 0.7526, 0.4466], ["Ti", 0.0009, 0.06, 0.5244], ["O", 0.9572, 0.1887, 0.6114], ["O", 0.7688, 0.7237, 0.7353], ["Ti", 0.829, 0.2773, 0.5775], ["O", 0.9531, 0.9203, 0.7041], ["O", 0.3506, 0.9514, 0.9769], ["O", 0.146, 0.5651, 0.5265], ["O", 0.9219, 0.4528, 0.5815], ["O", 0.7356, 0.2697, 0.8035], ["O", 0.4673, 0.9446, 0.8853], ["O", 0.0274, 0.949, 0.9566], ["Ti", 0.5296, 0.6666, 0.6066], ["O", 0.1604, 0.0027, 0.6444], ["Ti", 0.5323, 0.0116, 0.7252], ["Ti", 0.6587, 0.5715, 0.5161], ["O", 0.7015, 0.4337, 0.7323], ["Ti", 0.9079, 0.0665, 0.7393], ["Ti", 0.8775, 0.5687, 0.6293], ["O", 0.0346, 0.9047, 0.8735], ["Ti", 0.1435, 0.1749, 0.6139], ["O", 0.7008, 0.1037, 0.8676], ["O", 0.3165, 0.4355, 0.4491], ["O", 0.1792, 0.3449, 0.5811], ["O", 0.9656, 0.5839, 0.6833], ["O", 0.4975, 0.8307, 0.7249], ["O", 0.8223, 0.941, 0.4468], ["Al", 0.6012, 0.6828, 0.718], ["O", 0.4807, 0.3829, 0.809], ["O", 0.9745, 0.6585, 0.4471], ["O", 0.5731, 0.7008, 0.55], ["O", 0.2851, 0.0665, 0.4767], ["Ti", 0.3609, 0.401, 0.7642], ["O", 0.7133, 0.5864, 0.8191], ["O", 0.1653, 0.5167, 0.9756], ["Ti", 0.9359, 0.8328, 0.9205], ["O", 0.8081, 0.768, 0.8785], ["O", 0.2375, 0.5485, 0.7663], ["O", 0.5593, 0.5953, 0.6701]]}, "definitions": "The barrier for holes is the channel's valence edge less the insulator's, and that for electrons is the insulator's conduction edge less the channel's. By our own rule, the glass's valence edge passes over one filled level for every 20 anions, which in oxides usually puts it 0.2 to 0.7 eV under the highest, and with nitrogen can put it further. Its conduction edge passes over up to as many empty levels that are spread over fewer than ten atoms.", "run_times": ["r²SCAN and HSE06 on the channel's crystal in our DFT code (8 atoms): 9 s on 16 vCPUs (AMD EPYC).", "melt, quench and vibrations of the glass with PET-MAD, 6 runs (116 atoms): 2,775 to 2,867 s each on 4 vCPUs (AMD EPYC).", "r²SCAN relaxation of the glass in our DFT code, 6 runs (116 atoms): 217 to 786 s each on 16 vCPUs (AMD EPYC, Intel Xeon).", "levels of the glass in our DFT code, once with HSE06 and twice with dielectric-dependent PBE0, 6 runs (116 atoms): 371 to 501 s each on 16 vCPUs (AMD EPYC, Intel Xeon).", "melt and quench of the insulator on the channel with PET-MAD, 10 runs (237 atoms): 844 to 1,895 s each on 16 vCPUs (AMD EPYC, Intel Xeon).", "r²SCAN relaxation of the stack in our DFT code, 10 runs (237 atoms): 111 to 315 s each on 16 vCPUs (AMD EPYC, Intel Xeon)."]}